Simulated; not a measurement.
{"formula": "LaNiRh4Sn2", "space_group": "R-3m", "property": "plasma frequency and Fermi velocity", "method": {"name": "r²SCAN", "program": "The DFT code and BoltzTraP2 26.3.1", "known_error": "In our tests on 28 metals, its plasma frequencies missed the measured ones by 13% in the median and were mostly too high, most of all in the magnets Fe and FeSn, at 1.7 and 2.6 times the measured."}, "notes": ["BoltzTraP2 interpolated the bands from 612 irreducible k-points. The sums over the Fermi surface are at 300 K, without spin–orbit coupling. The plasma frequency is Drude's, unscreened. All electrons are taken to have one mean free path λ, which isn't calculated. Correlations that make electrons heavier are left out.", "These are the figures of the magnetic order that is given, and can change much with that order.", "The remaining notes are on the crystal's structure and ground state.", "r²SCAN can give a metal moments that are too large, or that the real one lacks, and can choose the wrong order."], "structure": {"cell": {"a": 4.396, "c": 25.546}, "sites": [["La", "3a", 0, 0, 0], ["Ni", "3b", 0, 0, 0.5], ["Rh", "6c", 0, 0, 0.1321], ["Rh", "6c", 0, 0, 0.4026], ["Sn", "6c", 0, 0, 0.2366]], "relaxed_in": "r²SCAN", "starting_structure": "a calculated one from the Alexandria database"}, "values": {"plasma_frequency_eV": 2.77, "rms_fermi_velocity_1e5_m_per_s": 2.82, "resistivity_times_mean_free_path_1e-16_ohm_m2": 19.8, "lowest_plasma_frequency_eV": 1.39, "highest_plasma_frequency_eV": 3.25, "resistivity_times_mean_free_path_along_best_axis_1e-16_ohm_m2": 14.7, "resistivity_times_mean_free_path_along_worst_axis_1e-16_ohm_m2": 65.5}, "ground_state": {"method": "r²SCAN", "program": "dft", "energy_above_hull_meV_per_atom": 64, "magnetic_order": "antiferromagnetic"}, "notes_on_the_results": {"notes": ["The plasma frequency is 3.25 eV in the ab plane and 1.39 along c, with a root mean square of 2.77. On their own k-mesh, these sums have 0.66 states per eV and atom at the Fermi level.", "The resistivity times λ is 14.7 × 10⁻¹⁶ Ω m² in the ab plane and 65.5 along c, with a harmonic mean of 19.8."]}, "run_times": {"this_property": ["r²SCAN single point with band energies, 8 runs (16 atoms, 361 k-points, spin-polarised): from 24 s (bands at 33 k-points) to 1.9 min (bands at 320 k-points) on 16 vCPUs (AMD EPYC), summing to 9.6 min.", "BoltzTraP2, band interpolation and Boltzmann transport, 4 runs (16 atoms, 20 bands): from 5 s (104 irreducible k-points) to 8 s (612 irreducible k-points) on 4 vCPUs (AMD EPYC), summing to 26 s.", "Together these used 2.6 vCPU-hours."]}}